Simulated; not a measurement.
{"formula": "Sc8NiZn2", "space_group": "C2/m", "property": "plasma frequency and Fermi velocity", "method": {"name": "r²SCAN", "program": "The DFT code and BoltzTraP2 26.3.1", "known_error": "In our tests on 28 metals, its plasma frequencies missed the measured ones by 13% in the median and were mostly too high, most of all in the magnets Fe and FeSn, at 1.7 and 2.6 times the measured."}, "notes": ["BoltzTraP2 interpolated the bands from 350 irreducible k-points. The sums over the Fermi surface are at 300 K, without spin–orbit coupling. The plasma frequency is Drude's, unscreened. All electrons are taken to have one mean free path λ, which isn't calculated. Correlations that make electrons heavier are left out.", "These are the figures of the magnetic order that is given, and can change much with that order.", "The remaining notes are on the crystal's structure and ground state.", "r²SCAN can give a metal moments that are too large, or that the real one lacks, and can choose the wrong order."], "values": {"plasma_frequency_eV": 1.39, "rms_fermi_velocity_1e5_m_per_s": 1.53, "resistivity_times_mean_free_path_1e-16_ohm_m2": 43.2, "lowest_plasma_frequency_eV": 1.16, "highest_plasma_frequency_eV": 1.65, "resistivity_times_mean_free_path_along_best_axis_1e-16_ohm_m2": 32.2, "resistivity_times_mean_free_path_along_worst_axis_1e-16_ohm_m2": 55.1}, "structure": {"cell": {"a": 16.083, "b": 4.797, "c": 6.264, "beta": 109.2}, "sites": [["Sc", "4i", 0.0908, 0, 0.4412], ["Sc", "4i", 0.1599, 0, 0.9676], ["Sc", "4i", 0.3018, 0, 0.6969], ["Sc", "4i", 0.4769, 0, 0.2142], ["Ni", "2a", 0, 0, 0], ["Zn", "4i", 0.3196, 0, 0.2887]], "relaxed_in": "r²SCAN", "starting_structure": "a calculated one from the Alexandria database"}, "ground_state": {"method": "r²SCAN", "program": "dft", "energy_above_hull_meV_per_atom": 64, "magnetic_order": "antiferromagnetic"}, "notes_on_the_results": {"notes": ["The plasma frequency is 1.65 eV at 13° from the normal to the bc plane, 1.30 at 13° from c and 1.16 along b, with a root mean square of 1.39. On their own k-mesh, these sums have 0.65 states per eV and atom at the Fermi level.", "The resistivity times λ is 32.2 × 10⁻¹⁶ Ω m² at 10° from the normal to the bc plane, 49.6 at 10° from c and 55.1 along b, with a harmonic mean of 43.2."]}, "run_times": {"this_property": ["r²SCAN single point with band energies, 5 runs (22 atoms, 216 k-points, spin-polarised): from 87 s (bands at 52 k-points) to 6.8 min (bands at 320 k-points) on 16 vCPUs (Intel Xeon), summing to 18 min.", "BoltzTraP2, band interpolation and Boltzmann transport, 3 runs (22 atoms, 26 bands): from 5 s (130 irreducible k-points) to 6 s (350 irreducible k-points) on 4 vCPUs (AMD EPYC), summing to 17 s.", "Together these used 4.9 vCPU-hours."]}}